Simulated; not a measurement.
{"series": "the step H in the O vacancy → the vacancy + H on a nearby anion, in a cell of charge +1, at the O vacancy of β-Ga₂O₃ in a stack of amorphous Al₂O₃ on β-Ga₂O₃(-201), by its depth at interface 2, β-Ga₂O₃(-201) over amorphous Al₂O₃", "what_changes": "its depth, and with it the local bonds and strain, which differ from site to site", "about": "These values are gathered from the members' own records, and the series may have further members that aren't given here. A pair of members is compared in the methods that have both. The methods disagree on it if two put it in opposite orders, each by more than any stated margin, and it's otherwise too close to tell if one is within that margin. Signs are counted likewise. A percentage is null where the mean size is within the margin. Agreement between methods doesn't show that they're right.", "quantities": [{"quantity": "the barrier from the start, in eV", "methods_and_checks": ["Plane-wave PAW DFT, with waves that fade out about a cutoff of 510 eV and end at 561, the one k-point (¼, ¼, ¼) and 0.01 eV of Gaussian smearing. A learned potential proposed each route, and r²SCAN and HSE06 each relaxed its ends and its elastic band, unless a member's note says otherwise. The other hybrids are single points on HSE06's path, and the other functionals on r²SCAN's. Each member has its own lowest route, so the partner atoms can differ, as well as what the series changes. A route has a start and an end. Each is this route's own local minimum, with the reactants or the products side by side, and their lowest form can lie well under it. Against 10 measured activation energies of H₂'s reaction with dangling bonds and of the H's loss, with zero-point terms, HSE06 was 0.35 eV off on average (16% of their size). That missed our marks, but beat predicting no change between like cases. The others' mean misses were: HISS 0.36 eV (17%), r²SCAN 0.39 eV (18%). At the Si and Ge of a channel, its barriers counted from H₂ in the gas were on average 0.33 eV too low (21%), and its energies to free an H atom 0.48 eV too high (18%). Some of the measured barriers count from H₂ dissolved in the oxide, which could move that first error by 0.1 eV (6%) either way. Those are all in Si, SiGe, SiC or SiO₂, and no other material's, passivant's or step's energy was checked. On amorphous Al₂O₃ on β-Ga₂O₃(-201): The Al₂O₃ has partly ordered, following the crystal, with its O in five planes, so it is no true glass, though its band edges are taken as the glass's."], "members": [{"member": "at a depth of -0.7 Å (O254, which was bonded to two Al and two Ga)", "note": "In r²SCAN the end lies under 0.03 eV below the top, and so is hardly a minimum. In r²SCAN another route's end, with the products placed otherwise, lies 0.79 eV under this one's, so the barrier from there is that much higher. The two paths differ in whether Ga1–O146 and Ga4–O235 change, so some of the functionals' spread may come from that.", "HSE06": 2.42, "HISS": 2.49, "r²SCAN": 2.45}, {"member": "at a depth of 0.8 Å (O142, which was bonded to three Ga)", "HSE06": 1.88, "HISS": 2.12, "r²SCAN": 1.83}, {"member": "at a depth of 3.1 Å (O102, which was bonded to three Ga)", "HSE06": 2.28, "HISS": 2.57, "r²SCAN": 2.21}, {"member": "at a depth of 6.0 Å (O67, which was bonded to four Ga)", "HSE06": 1.86, "HISS": 2.12, "r²SCAN": 1.82}], "agreement": {"margin": 0.05, "all methods": {"on_each_member's_sign": {"agree": 4, "disagree": 0}, "on_each_pair's_order": {"agree": 4, "disagree": 1, "too_close_to_tell": 1}}, "HISS against HSE06": {"on_each_member's_sign": {"agree": 4, "disagree": 0}, "on_each_pair's_order": {"agree": 4, "disagree": 1, "too_close_to_tell": 1}, "mean_difference": 0.215, "mean_absolute_difference_as_percent_of_the_mean_size": 10.2, "mean_absolute_difference_in_changes_between_members_as_percent_of_their_mean_size": 32.7}, "r²SCAN against HSE06": {"on_each_member's_sign": {"agree": 4, "disagree": 0}, "on_each_pair's_order": {"agree": 5, "disagree": 0, "too_close_to_tell": 1}, "mean_difference": -0.0325, "mean_absolute_difference_as_percent_of_the_mean_size": 2.3, "mean_absolute_difference_in_changes_between_members_as_percent_of_their_mean_size": 14.9}}}, {"quantity": "the reverse barrier, in eV", "methods_and_checks": ["Plane-wave PAW DFT, with waves that fade out about a cutoff of 510 eV and end at 561, the one k-point (¼, ¼, ¼) and 0.01 eV of Gaussian smearing. A learned potential proposed each route, and r²SCAN and HSE06 each relaxed its ends and its elastic band, unless a member's note says otherwise. The other hybrids are single points on HSE06's path, and the other functionals on r²SCAN's. Each member has its own lowest route, so the partner atoms can differ, as well as what the series changes. A route has a start and an end. Each is this route's own local minimum, with the reactants or the products side by side, and their lowest form can lie well under it. Against 10 measured activation energies of H₂'s reaction with dangling bonds and of the H's loss, with zero-point terms, HSE06 was 0.35 eV off on average (16% of their size). That missed our marks, but beat predicting no change between like cases. The others' mean misses were: HISS 0.36 eV (17%), r²SCAN 0.39 eV (18%). At the Si and Ge of a channel, its barriers counted from H₂ in the gas were on average 0.33 eV too low (21%), and its energies to free an H atom 0.48 eV too high (18%). Some of the measured barriers count from H₂ dissolved in the oxide, which could move that first error by 0.1 eV (6%) either way. Those are all in Si, SiGe, SiC or SiO₂, and no other material's, passivant's or step's energy was checked. On amorphous Al₂O₃ on β-Ga₂O₃(-201): The Al₂O₃ has partly ordered, following the crystal, with its O in five planes, so it is no true glass, though its band edges are taken as the glass's."], "members": [{"member": "at a depth of -0.7 Å (O254, which was bonded to two Al and two Ga)", "note": "In r²SCAN the end lies under 0.03 eV below the top, and so is hardly a minimum. In r²SCAN another route's end, with the products placed otherwise, lies 0.79 eV under this one's, so the barrier from there is that much higher. The two paths differ in whether Ga1–O146 and Ga4–O235 change, so some of the functionals' spread may come from that.", "HSE06": 0.03, "HISS": 0.0, "r²SCAN": 0.0}, {"member": "at a depth of 0.8 Å (O142, which was bonded to three Ga)", "HSE06": 1.36, "HISS": 1.48, "r²SCAN": 1.26}, {"member": "at a depth of 3.1 Å (O102, which was bonded to three Ga)", "HSE06": 1.2, "HISS": 1.22, "r²SCAN": 1.1}, {"member": "at a depth of 6.0 Å (O67, which was bonded to four Ga)", "HSE06": 0.94, "HISS": 0.97, "r²SCAN": 0.84}], "agreement": {"margin": 0.05, "all methods": {"on_each_member's_sign": {"agree": 3, "disagree": 0, "too_close_to_tell": 1}, "on_each_pair's_order": {"agree": 6, "disagree": 0}}, "HISS against HSE06": {"on_each_member's_sign": {"agree": 3, "disagree": 0, "too_close_to_tell": 1}, "on_each_pair's_order": {"agree": 6, "disagree": 0}, "mean_difference": 0.035, "mean_absolute_difference_as_percent_of_the_mean_size": 5.7, "mean_absolute_difference_in_changes_between_members_as_percent_of_their_mean_size": 10.8}, "r²SCAN against HSE06": {"on_each_member's_sign": {"agree": 3, "disagree": 0, "too_close_to_tell": 1}, "on_each_pair's_order": {"agree": 6, "disagree": 0}, "mean_difference": -0.0825, "mean_absolute_difference_as_percent_of_the_mean_size": 9.3, "mean_absolute_difference_in_changes_between_members_as_percent_of_their_mean_size": 4.9}}}, {"quantity": "the reaction energy, in eV", "methods_and_checks": ["Plane-wave PAW DFT, with waves that fade out about a cutoff of 510 eV and end at 561, the one k-point (¼, ¼, ¼) and 0.01 eV of Gaussian smearing. A learned potential proposed each route, and r²SCAN and HSE06 each relaxed its ends and its elastic band, unless a member's note says otherwise. The other hybrids are single points on HSE06's path, and the other functionals on r²SCAN's. Each member has its own lowest route, so the partner atoms can differ, as well as what the series changes. A route has a start and an end. Each is this route's own local minimum, with the reactants or the products side by side, and their lowest form can lie well under it. Against 10 measured activation energies of H₂'s reaction with dangling bonds and of the H's loss, with zero-point terms, HSE06 was 0.35 eV off on average (16% of their size). That missed our marks, but beat predicting no change between like cases. The others' mean misses were: HISS 0.36 eV (17%), r²SCAN 0.39 eV (18%). At the Si and Ge of a channel, its barriers counted from H₂ in the gas were on average 0.33 eV too low (21%), and its energies to free an H atom 0.48 eV too high (18%). Some of the measured barriers count from H₂ dissolved in the oxide, which could move that first error by 0.1 eV (6%) either way. Those are all in Si, SiGe, SiC or SiO₂, and no other material's, passivant's or step's energy was checked. On amorphous Al₂O₃ on β-Ga₂O₃(-201): The Al₂O₃ has partly ordered, following the crystal, with its O in five planes, so it is no true glass, though its band edges are taken as the glass's."], "members": [{"member": "at a depth of -0.7 Å (O254, which was bonded to two Al and two Ga)", "note": "In r²SCAN the end lies under 0.03 eV below the top, and so is hardly a minimum. In r²SCAN another route's end, with the products placed otherwise, lies 0.79 eV under this one's, so the barrier from there is that much higher. The two paths differ in whether Ga1–O146 and Ga4–O235 change, so some of the functionals' spread may come from that.", "HSE06": 2.39, "HISS": 2.49, "r²SCAN": 2.45}, {"member": "at a depth of 0.8 Å (O142, which was bonded to three Ga)", "HSE06": 0.52, "HISS": 0.64, "r²SCAN": 0.58}, {"member": "at a depth of 3.1 Å (O102, which was bonded to three Ga)", "HSE06": 1.08, "HISS": 1.36, "r²SCAN": 1.11}, {"member": "at a depth of 6.0 Å (O67, which was bonded to four Ga)", "HSE06": 0.92, "HISS": 1.15, "r²SCAN": 0.98}], "agreement": {"margin": 0.05, "all methods": {"on_each_member's_sign": {"agree": 4, "disagree": 0}, "on_each_pair's_order": {"agree": 6, "disagree": 0}}, "HISS against HSE06": {"on_each_member's_sign": {"agree": 4, "disagree": 0}, "on_each_pair's_order": {"agree": 6, "disagree": 0}, "mean_difference": 0.182, "mean_absolute_difference_as_percent_of_the_mean_size": 14.9, "mean_absolute_difference_in_changes_between_members_as_percent_of_their_mean_size": 11.3}, "r²SCAN against HSE06": {"on_each_member's_sign": {"agree": 4, "disagree": 0}, "on_each_pair's_order": {"agree": 6, "disagree": 0}, "mean_difference": 0.0525, "mean_absolute_difference_as_percent_of_the_mean_size": 4.3, "mean_absolute_difference_in_changes_between_members_as_percent_of_their_mean_size": 1.6}}}]}